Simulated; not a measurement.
{"series": "RhCl(CO)2* + Si* → Rh(CO)2* + SiCl* on MnP-type RhSi(011)", "what_changes": "the layer that covers the face", "about": "These values are gathered from the members' own records, and the series may have further members that aren't given here. A pair of members is compared in the methods that have both. The methods disagree on it if two put it in opposite orders, each by more than any stated margin, and it's otherwise too close to tell if one is within that margin. Signs are counted likewise. A percentage is null where the mean size is within the margin. Agreement between methods doesn't show that they're right.", "quantities": [{"quantity": "the top above the reactants, in eV", "methods_and_checks": ["Plane-wave PAW DFT. rev-vdW-DF2 made the structures and vibrations, from starts that learned potentials proposed, and r²SCAN+rVV10, optB88-vdW and RPBE are single points on those structures. optB88-vdW is close kin to rev-vdW-DF2, so their agreement shows little. RPBE has no dispersion, so it binds large fragments too weakly, to the slab and to each other. A star marks what is adsorbed. Energies are electronic, with no zero-point energy unless they say so. PET-MAD ran with D3 dispersion. A covered cell keeps its whole layer, and no barrier to getting through that is counted. Against 15 barriers of small molecules on Ru, Rh, Ir and NiAl, derived from measurements (three are those of functionals that match molecular beams, one of them RPBE), the mean absolute error was 0.41 eV (46% of the mean size) in rev-vdW-DF2, 0.50 (55%) in r²SCAN+rVV10, 0.35 (39%) in optB88-vdW and 0.16 (18%) in RPBE. On average rev-vdW-DF2 put the 7 from the gas 0.56 eV (77%) too low, the 5 splittings on the surface 0.29 eV (31%) too low and the 3 recombinations 0.28 eV (22%) too high. In rev-vdW-DF2, 29 differences between them of over 0.2 eV (0.87 on average) were 58% off, and 86% had the right sign. So rev-vdW-DF2 missed our pass mark (0.2 eV and 25%, with differences under 50% off and 85% right in sign). RPBE met it. Trends between faces are barely tested. No measured case had a halogen, a precursor or a large ligand, or was on Mo or a silicide. That check is of clean faces. Among spectators only two values were checked, water's binding among O on Ru and CO's barrier to burning among O on Rh (with 0.44 of a layer, against the measured 0.5), and the mean absolute error was 0.18 eV (20% of the mean size) in rev-vdW-DF2, 0.33 (37%) in r²SCAN+rVV10, 0.18 (21%) in optB88-vdW and 0.27 (30%) in RPBE. These are too few for a pass."], "members": [{"member": "none", "rev-vdW-DF2": 0.82, "r²SCAN+rVV10": 0.92, "optB88-vdW": 0.73, "RPBE": 0.52}, {"member": "Si*, 20 in the cell, or 12.6 a nm²", "note": "Its own record lists doubts.", "rev-vdW-DF2": 0.52, "r²SCAN+rVV10": 0.7, "optB88-vdW": 0.42, "RPBE": 0.47}], "agreement": {"margin": 0.05, "all methods but RPBE": {"on_each_member's_sign": {"agree": 2, "disagree": 0}, "on_each_pair's_order": {"agree": 1, "disagree": 0}}, "all methods": {"on_each_member's_sign": {"agree": 2, "disagree": 0}, "on_each_pair's_order": {"agree": 0, "disagree": 0, "too_close_to_tell": 1}}, "r²SCAN+rVV10 against rev-vdW-DF2": {"on_each_member's_sign": {"agree": 2, "disagree": 0}, "on_each_pair's_order": {"agree": 1, "disagree": 0}, "mean_difference": 0.14, "mean_absolute_difference_as_percent_of_the_mean_size": 20.9, "mean_absolute_difference_in_changes_between_members_as_percent_of_their_mean_size": 26.7}, "optB88-vdW against rev-vdW-DF2": {"on_each_member's_sign": {"agree": 2, "disagree": 0}, "on_each_pair's_order": {"agree": 1, "disagree": 0}, "mean_difference": -0.095, "mean_absolute_difference_as_percent_of_the_mean_size": 14.2, "mean_absolute_difference_in_changes_between_members_as_percent_of_their_mean_size": 3.3}, "RPBE against rev-vdW-DF2": {"on_each_member's_sign": {"agree": 2, "disagree": 0}, "on_each_pair's_order": {"agree": 0, "disagree": 0, "too_close_to_tell": 1}, "mean_difference": -0.175, "mean_absolute_difference_as_percent_of_the_mean_size": 26.1, "mean_absolute_difference_in_changes_between_members_as_percent_of_their_mean_size": 83.3}}}]}